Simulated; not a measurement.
{"material": "amorphous Si₀.₈Ta₀.₂O₁.₅₃N₀.₃₈ on GaSb", "family": "amorphous insulators on silicon, germanium and other cubic channels", "design": {"channel": "GaSb", "host": "Si", "guest": "Ta", "share": 0.2, "nitrogen": 0.2}, "what": "one periodic stack of amorphous Si₀.₈Ta₀.₂O₁.₅₃N₀.₃₈ and GaSb(001), with two interfaces", "formula": "Ga48Ta12N26O99Sb40Si48", "method": "A stack is periodic, with two abrupt interfaces on GaSb(001), and has no native oxide, interlayer, hydrogen or fixed charge. Both of the channel's faces end in Ga. The insulator has just enough extra anions to take the electrons of the faces' cut bonds. The insulator was melted and quenched between the faces by the learned potential PET-MAD, with every mass set to 25 u, under restraints that keep the channel whole, its back bonds free of anions, the anions apart and the film unpolarised. Then r²SCAN relaxed it for up to about eight steps at one k-point, with the channel's inner planes held, and lined up the two sides by the potentials at their atoms. The insulator's edges are medians over 6 cells of the glass alone, which PET-MAD quenched and r²SCAN relaxed. They are from PBE0 with 1/ε∞ of exact exchange, in one snapshot of PET-MAD's zero-point and 300 K vibrations. The channel's edges are HSE06's at r²SCAN's lattice, with the valence edge raised as spin–orbit coupling raises r²SCAN's. The code is our DFT code, but for the channel's lattice and spin–orbit shift and the glass's ε∞, which are VASP's.", "check_against_measurements": {"summary": "This method failed its check, against internal photoemission from one group on 12 channels and photoemission from seven groups on silicon. Between channels, a change in the insulator's conduction edge over the channel's valence edge was 0.68 eV off (root mean square), where 0.5 was allowed and predicting no change gives 0.70. A change of insulator was 0.69 eV off for electrons, against 0.64, and 0.87 for holes, against 0.92. Without silica, both were about twice as far off as predicting no change. Against internal photoemission, the conduction edges of insulators other than silica lay 0.5 eV too low on silicon, on average, and 0.5 eV too high on germanium. Barriers for holes were 0.7 eV too high on average, and Al₂O₃'s and HfO₂'s on silicon 0.9 to 2.3 eV too high. Nine of the alloy channels weren't compared, SiGe among them. The channel's gap, which the barrier for electrons subtracts, is unchecked, as are the density, the permittivity and the bonds.", "properties": {}}, "caveats": ["The potential feels no long-range field, and it sets where the ions near the interface end up, and so the interface's dipole. Melting eight pairs again in r²SCAN moved their mean barriers by up to 0.7 eV, and the standard errors leave that out.", "A stack has a gap if r²SCAN gives it over 0.3 eV at its one k-point. The others are averaged in, and the mean is unsound if they are the majority.", "By our own rule, a cell is partly crystallised if its cations' strongest Bragg peak is over half a perfect crystal's. Glassy ones have 0.15 to 0.4 of it, and some lie between.", "The hybrid's gaps of these glasses can miss those of real films by about 2 eV either way. Silica's is 9.9 eV against a measured 8.9 (Afanas'ev and Stesmans, 2000)."], "this_stack": {"electron_barrier_ev": 2.402, "hole_barrier_ev": 3.447, "r2scan_gap_at_one_k_point_ev": 0.687}, "mean_of_all_stacks": {"electron_barrier_ev": 2.53, "hole_barrier_ev": 3.318, "percent_with_a_gap": 70.0}, "partly_crystallised": false, "strongest_bragg_peak_of_the_cations": 0.2, "mean_atom_of_the_channel_faces": {"bonds_to_insulator_anions": 1.75, "bonds_to_insulator_cations": 0.188, "bonds_along_the_face": 0.0, "share_with_under_four_bonds": 0.25}, "largest_force_left_ev_angstrom": 0.33, "quench_ps": 13.8, "structure_from_learned_potential": {"lattice_angstrom": [[12.272, 0.0, 0.0], [0.0, 12.272, 0.0], [0.0, 0.0, 34.382]], "sites_fractional": [["Ga", 0.0283, 0.0278, 0.4327], ["Ga", 0.2809, 0.2886, 0.4491], ["Ga", 0.9739, 0.4817, 0.4506], ["Ga", 0.2695, 0.747, 0.4541], ["Ga", 0.4659, 0.9983, 0.4511], ["Ga", 0.7951, 0.2741, 0.448], ["Ga", 0.4897, 0.4753, 0.4472], ["Ga", 0.7426, 0.7487, 0.432], ["Sb", 0.125, 0.3821, 0.4045], ["Sb", 0.3658, 0.1319, 0.4035], ["Sb", 0.1338, 0.8623, 0.4047], ["Sb", 0.3815, 0.6238, 0.4039], ["Sb", 0.6336, 0.3672, 0.4045], ["Sb", 0.8769, 0.1328, 0.397], ["Sb", 0.6126, 0.8908, 0.4019], ["Sb", 0.8789, 0.619, 0.3991], ["Ga", 0.0095, 0.2588, 0.3562], ["Ga", 0.2489, 0.9979, 0.3582], ["Ga", 0.0011, 0.7505, 0.357], ["Ga", 0.2501, 0.5031, 0.3588], ["Ga", 0.5033, 0.2498, 0.359], ["Ga", 0.7484, 0.0008, 0.356], ["Ga", 0.4994, 0.751, 0.3575], ["Ga", 0.7462, 0.4962, 0.3572], ["Sb", 0.125, 0.125, 0.3123], ["Sb", 0.375, 0.375, 0.3123], ["Sb", 0.125, 0.625, 0.3123], ["Sb", 0.375, 0.875, 0.3123], ["Sb", 0.625, 0.125, 0.3123], ["Sb", 0.875, 0.375, 0.3123], ["Sb", 0.625, 0.625, 0.3123], ["Sb", 0.875, 0.875, 0.3123], ["Ga", 0.0, 0.0, 0.2677], ["Ga", 0.25, 0.25, 0.2677], ["Ga", 0.0, 0.5, 0.2677], ["Ga", 0.25, 0.75, 0.2677], ["Ga", 0.5, 0.0, 0.2677], ["Ga", 0.75, 0.25, 0.2677], ["Ga", 0.5, 0.5, 0.2677], ["Ga", 0.75, 0.75, 0.2677], ["Sb", 0.125, 0.375, 0.2231], ["Sb", 0.375, 0.125, 0.2231], ["Sb", 0.125, 0.875, 0.2231], ["Sb", 0.375, 0.625, 0.2231], ["Sb", 0.625, 0.375, 0.2231], ["Sb", 0.875, 0.125, 0.2231], ["Sb", 0.625, 0.875, 0.2231], ["Sb", 0.875, 0.625, 0.2231], ["Ga", 0.0, 0.25, 0.1785], ["Ga", 0.25, 0.0, 0.1785], ["Ga", 0.0, 0.75, 0.1785], ["Ga", 0.25, 0.5, 0.1785], ["Ga", 0.5, 0.25, 0.1785], ["Ga", 0.75, 0.0, 0.1785], ["Ga", 0.5, 0.75, 0.1785], ["Ga", 0.75, 0.5, 0.1785], ["Sb", 0.125, 0.125, 0.1339], ["Sb", 0.375, 0.375, 0.1339], ["Sb", 0.125, 0.625, 0.1339], ["Sb", 0.375, 0.875, 0.1339], ["Sb", 0.625, 0.125, 0.1339], ["Sb", 0.875, 0.375, 0.1339], ["Sb", 0.625, 0.625, 0.1339], ["Sb", 0.875, 0.875, 0.1339], ["Ga", 0.9948, 0.0006, 0.0904], ["Ga", 0.2478, 0.2525, 0.0896], ["Ga", 0.9951, 0.5006, 0.0872], ["Ga", 0.2466, 0.753, 0.0902], ["Ga", 0.5027, 0.9978, 0.0917], ["Ga", 0.7464, 0.2584, 0.0878], ["Ga", 0.5056, 0.4962, 0.0906], ["Ga", 0.7527, 0.7546, 0.0866], ["Sb", 0.1335, 0.3858, 0.0439], ["Sb", 0.3744, 0.1164, 0.0499], ["Sb", 0.1127, 0.8688, 0.0479], ["Sb", 0.3859, 0.6317, 0.0499], ["Sb", 0.6341, 0.3925, 0.0405], ["Sb", 0.8813, 0.1354, 0.0452], ["Sb", 0.6335, 0.8967, 0.045], ["Sb", 0.8804, 0.6327, 0.0396], ["Ga", 0.0606, 0.2077, 0.0097], ["Ga", 0.2298, 0.0051, 0.0088], ["Ga", 0.0348, 0.7331, 0.9935], ["Ga", 0.2961, 0.4897, 0.0049], ["Ga", 0.4684, 0.2777, 0.0153], ["Ga", 0.7638, 0.0226, 0.9962], ["Ga", 0.5296, 0.739, 0.0089], ["Ga", 0.7258, 0.5623, 0.9922], ["Si", 0.8823, 0.8607, 0.938], ["O", 0.4096, 0.6549, 0.8342], ["O", 0.3612, 0.4065, 0.5441], ["O", 0.3678, 0.8706, 0.5505], ["N", 0.8937, 0.5666, 0.8917], ["O", 0.5211, 0.0117, 0.8055], ["O", 0.8328, 0.901, 0.9786], ["O", 0.2812, 0.024, 0.6827], ["Ta", 0.8812, 0.1188, 0.9138], ["Si", 0.0881, 0.286, 0.9136], ["Ta", 0.6248, 0.6525, 0.5149], ["O", 0.5259, 0.619, 0.6523], ["N", 0.286, 0.5039, 0.9495], ["O", 0.5957, 0.3864, 0.66], ["N", 0.131, 0.6454, 0.7091], ["O", 0.8457, 0.4767, 0.7498], ["O", 0.6938, 0.0822, 0.6682], ["O", 0.1409, 0.6367, 0.9798], ["O", 0.7279, 0.479, 0.6089], ["O", 0.5104, 0.1618, 0.6344], ["O", 0.8622, 0.1979, 0.8682], ["O", 0.4716, 0.799, 0.9615], ["Si", 0.3701, 0.2512, 0.7856], ["Si", 0.9712, 0.2791, 0.7868], ["O", 0.0891, 0.0997, 0.4726], ["O", 0.4491, 0.768, 0.6098], ["N", 0.7531, 0.1073, 0.9452], ["O", 0.0221, 0.581, 0.4852], ["O", 0.1419, 0.2411, 0.6482], ["O", 0.3926, 0.3753, 0.4605], ["O", 0.2294, 0.9723, 0.754], ["Si", 0.4472, 0.2002, 0.9009], ["N", 0.9991, 0.2525, 0.5254], ["O", 0.5102, 0.2117, 0.8606], ["O", 0.1856, 0.4653, 0.5091], ["Si", 0.8968, 0.3995, 0.7141], ["O", 0.9289, 0.1569, 0.799], ["O", 0.4184, 0.5843, 0.7558], ["O", 0.9981, 0.2034, 0.9351], ["Si", 0.6675, 0.4257, 0.6967], ["Si", 0.2337, 0.2664, 0.6139], ["N", 0.789, 0.8716, 0.6964], ["Si", 0.0253, 0.5827, 0.6775], ["O", 0.5983, 0.4089, 0.7379], ["O", 0.7721, 0.1671, 0.4864], ["Si", 0.3084, 0.994, 0.8847], ["O", 0.374, 0.9041, 0.9083], ["Si", 0.4153, 0.1943, 0.6035], ["N", 0.1272, 0.6006, 0.8995], ["Si", 0.048, 0.1495, 0.6371], ["Si", 0.0218, 0.5272, 0.9006], ["Ta", 0.5612, 0.6051, 0.8464], ["Ta", 0.6031, 0.1399, 0.8232], ["N", 0.9038, 0.3762, 0.8152], ["O", 0.558, 0.5392, 0.4893], ["Ta", 0.6185, 0.7806, 0.9314], ["O", 0.286, 0.8131, 0.7105], ["Si", 0.8096, 0.3067, 0.8449], ["Si", 0.0599, 0.8912, 0.629], ["N", 0.9493, 0.1269, 0.6715], ["N", 0.9196, 0.8846, 0.641], ["N", 0.7814, 0.7866, 0.9118], ["O", 0.2878, 0.7212, 0.9325], ["O", 0.5438, 0.4019, 0.5852], ["N", 0.2258, 0.2549, 0.4995], ["O", 0.9137, 0.619, 0.5936], ["Si", 0.772, 0.1036, 0.5255], ["N", 0.1548, 0.0967, 0.8111], ["Si", 0.7796, 0.4902, 0.9042], ["N", 0.9289, 0.6775, 0.6813], ["O", 0.2871, 0.9013, 0.9775], ["O", 0.8706, 0.0706, 0.7339], ["O", 0.4588, 0.1686, 0.5589], ["O", 0.9874, 0.4241, 0.5825], ["Si", 0.5059, 0.9345, 0.7685], ["O", 0.9287, 0.7785, 0.8415], ["O", 0.7797, 0.3592, 0.6949], ["O", 0.1387, 0.8082, 0.6524], ["O", 0.7185, 0.7337, 0.4826], ["O", 0.6175, 0.9389, 0.9323], ["Ta", 0.644, 0.1073, 0.6146], ["O", 0.9905, 0.2037, 0.5993], ["O", 0.4968, 0.2148, 0.7876], ["Si", 0.3118, 0.3683, 0.9457], ["O", 0.5485, 0.7147, 0.8899], ["O", 0.2121, 0.6817, 0.4965], ["N", 0.5293, 0.9795, 0.5891], ["O", 0.1728, 0.9992, 0.8846], ["O", 0.6875, 0.5558, 0.6948], ["Si", 0.6952, 0.823, 0.7278], ["O", 0.6276, 0.9088, 0.753], ["Si", 0.2407, 0.3636, 0.5319], ["Si", 0.0918, 0.6579, 0.7572], ["O", 0.6606, 0.0717, 0.8726], ["Ta", 0.8296, 0.0112, 0.6707], ["Ta", 0.5063, 0.4656, 0.7757], ["O", 0.3619, 0.8671, 0.4698], ["O", 0.7611, 0.7421, 0.7575], ["O", 0.014, 0.7625, 0.7688], ["Si", 0.6372, 0.6586, 0.6718], ["Si", 0.3096, 0.943, 0.7178], ["Ta", 0.8786, 0.9096, 0.5803], ["O", 0.6937, 0.5679, 0.8791], ["Si", 0.6369, 0.0654, 0.9191], ["N", 0.1721, 0.3202, 0.5739], ["O", 0.7297, 0.0716, 0.7952], ["O", 0.8021, 0.7907, 0.5707], ["O", 0.433, 0.9716, 0.7316], ["Si", 0.9087, 0.5012, 0.7894], ["O", 0.1374, 0.1033, 0.9874], ["N", 0.2919, 0.1367, 0.6108], ["Ta", 0.7622, 0.6139, 0.5841], ["O", 0.7885, 0.0134, 0.6127], ["Si", 0.3481, 0.83, 0.9461], ["O", 0.9846, 0.7839, 0.9461], ["N", 0.9911, 0.4565, 0.6887], ["N", 0.5001, 0.9911, 0.5047], ["Si", 0.4349, 0.8662, 0.5105], ["N", 0.664, 0.1036, 0.5533], ["Si", 0.4222, 0.8888, 0.5937], ["O", 0.8623, 0.0143, 0.5368], ["Si", 0.1761, 0.9812, 0.8368], ["Si", 0.1904, 0.0959, 0.7628], ["Si", 0.7262, 0.6655, 0.7923], ["O", 0.7601, 0.4797, 0.9494], ["O", 0.3804, 0.3777, 0.7705], ["O", 0.6076, 0.7511, 0.7037], ["N", 0.6094, 0.596, 0.7919], ["O", 0.2078, 0.6812, 0.7818], ["O", 0.9152, 0.9696, 0.9105], ["O", 0.0286, 0.5542, 0.7795], ["N", 0.6401, 0.6807, 0.9742], ["O", 0.8316, 0.596, 0.8101], ["O", 0.0302, 0.8732, 0.5818], ["O", 0.088, 0.12, 0.7346], ["O", 0.5352, 0.1451, 0.9316], ["O", 0.7359, 0.7107, 0.6435], ["O", 0.3082, 0.6682, 0.657], ["O", 0.3899, 0.5515, 0.6004], ["O", 0.3089, 0.9564, 0.8383], ["O", 0.4414, 0.8206, 0.7805], ["Si", 0.0266, 0.55, 0.5922], ["Si", 0.2079, 0.6152, 0.9385], ["Si", 0.5313, 0.0579, 0.5468], ["O", 0.7627, 0.5743, 0.5328], ["Si", 0.9877, 0.8424, 0.8048], ["N", 0.3633, 0.3234, 0.6151], ["O", 0.6171, 0.6667, 0.5707], ["Si", 0.214, 0.7307, 0.6815], ["O", 0.1185, 0.2399, 0.8713], ["O", 0.318, 0.9234, 0.6201], ["Ta", 0.3588, 0.6954, 0.786], ["N", 0.3598, 0.3497, 0.9917], ["O", 0.0995, 0.2963, 0.7974], ["O", 0.1024, 0.6009, 0.5579], ["O", 0.2984, 0.2598, 0.8261], ["O", 0.9073, 0.9417, 0.7935], ["O", 0.3986, 0.316, 0.9147], ["N", 0.1118, 0.0215, 0.6322], ["Si", 0.1702, 0.2259, 0.8287], ["Si", 0.9699, 0.1589, 0.7188], ["O", 0.2929, 0.1794, 0.7566], ["O", 0.0855, 0.574, 0.6337], ["O", 0.5121, 0.4622, 0.8336], ["O", 0.0175, 0.3978, 0.9091], ["O", 0.7753, 0.375, 0.883], ["O", 0.7005, 0.7327, 0.8334], ["Si", 0.4148, 0.6535, 0.6292], ["Si", 0.0989, 0.2029, 0.5007], ["Si", 0.8527, 0.0582, 0.7822], ["Si", 0.0308, 0.3033, 0.5694], ["Si", 0.2527, 0.0275, 0.6362], ["Si", 0.1305, 0.5861, 0.5118], ["O", 0.7024, 0.2678, 0.8223], ["O", 0.6923, 0.2561, 0.6099], ["N", 0.9451, 0.2835, 0.7382], ["O", 0.3483, 0.1142, 0.8961], ["O", 0.869, 0.3888, 0.4647], ["Si", 0.4134, 0.4271, 0.5868], ["O", 0.5106, 0.7597, 0.509], ["Ta", 0.8245, 0.7, 0.8686], ["O", 0.1015, 0.883, 0.8224], ["Si", 0.8524, 0.7728, 0.6662], ["Si", 0.642, 0.3792, 0.6155], ["O", 0.1952, 0.3014, 0.939]]}, "structure_after_r2scan": {"lattice_angstrom": [[12.272, 0.0, 0.0], [0.0, 12.272, 0.0], [0.0, 0.0, 34.382]], "sites_fractional": [["Ga", 0.0218, 0.0196, 0.431], ["Ga", 0.2764, 0.2829, 0.4475], ["Ga", 0.9673, 0.479, 0.449], ["Ga", 0.2639, 0.7429, 0.4524], ["Ga", 0.463, 0.9906, 0.4486], ["Ga", 0.7911, 0.2674, 0.4467], ["Ga", 0.4843, 0.4696, 0.4449], ["Ga", 0.7383, 0.7459, 0.4311], ["Sb", 0.1223, 0.381, 0.4045], ["Sb", 0.3635, 0.1277, 0.4029], ["Sb", 0.1303, 0.8572, 0.4038], ["Sb", 0.3783, 0.6204, 0.4035], ["Sb", 0.6315, 0.3635, 0.4042], ["Sb", 0.8754, 0.1304, 0.3957], ["Sb", 0.6099, 0.8882, 0.4008], ["Sb", 0.8744, 0.6165, 0.3982], ["Ga", 0.0097, 0.2581, 0.3559], ["Ga", 0.2466, 0.9951, 0.3578], ["Ga", 0.9979, 0.7475, 0.3562], ["Ga", 0.248, 0.501, 0.3583], ["Ga", 0.5012, 0.247, 0.3586], ["Ga", 0.7469, 0.999, 0.3555], ["Ga", 0.4961, 0.7472, 0.357], ["Ga", 0.7426, 0.4928, 0.3566], ["Sb", 0.125, 0.125, 0.3123], ["Sb", 0.375, 0.375, 0.3123], ["Sb", 0.125, 0.625, 0.3123], ["Sb", 0.375, 0.875, 0.3123], ["Sb", 0.625, 0.125, 0.3123], ["Sb", 0.875, 0.375, 0.3123], ["Sb", 0.625, 0.625, 0.3123], ["Sb", 0.875, 0.875, 0.3123], ["Ga", 0.0, 0.0, 0.2677], ["Ga", 0.25, 0.25, 0.2677], ["Ga", 0.0, 0.5, 0.2677], ["Ga", 0.25, 0.75, 0.2677], ["Ga", 0.5, 0.0, 0.2677], ["Ga", 0.75, 0.25, 0.2677], ["Ga", 0.5, 0.5, 0.2677], ["Ga", 0.75, 0.75, 0.2677], ["Sb", 0.125, 0.375, 0.2231], ["Sb", 0.375, 0.125, 0.2231], ["Sb", 0.125, 0.875, 0.2231], ["Sb", 0.375, 0.625, 0.2231], ["Sb", 0.625, 0.375, 0.2231], ["Sb", 0.875, 0.125, 0.2231], ["Sb", 0.625, 0.875, 0.2231], ["Sb", 0.875, 0.625, 0.2231], ["Ga", 0.0, 0.25, 0.1785], ["Ga", 0.25, 0.0, 0.1785], ["Ga", 0.0, 0.75, 0.1785], ["Ga", 0.25, 0.5, 0.1785], ["Ga", 0.5, 0.25, 0.1785], ["Ga", 0.75, 0.0, 0.1785], ["Ga", 0.5, 0.75, 0.1785], ["Ga", 0.75, 0.5, 0.1785], ["Sb", 0.125, 0.125, 0.1339], ["Sb", 0.375, 0.375, 0.1339], ["Sb", 0.125, 0.625, 0.1339], ["Sb", 0.375, 0.875, 0.1339], ["Sb", 0.625, 0.125, 0.1339], ["Sb", 0.875, 0.375, 0.1339], ["Sb", 0.625, 0.625, 0.1339], ["Sb", 0.875, 0.875, 0.1339], ["Ga", 0.9977, 0.9958, 0.089], ["Ga", 0.2496, 0.2504, 0.0898], ["Ga", 0.9944, 0.5011, 0.0871], ["Ga", 0.248, 0.7509, 0.0895], ["Ga", 0.5023, 0.9978, 0.0917], ["Ga", 0.7483, 0.2564, 0.0877], ["Ga", 0.5058, 0.4958, 0.09], ["Ga", 0.7538, 0.7542, 0.0865], ["Sb", 0.1351, 0.3853, 0.0443], ["Sb", 0.3722, 0.1116, 0.0487], ["Sb", 0.1141, 0.8613, 0.0449], ["Sb", 0.3839, 0.6266, 0.0474], ["Sb", 0.6329, 0.3883, 0.0396], ["Sb", 0.8789, 0.1306, 0.044], ["Sb", 0.6321, 0.8951, 0.044], ["Sb", 0.8762, 0.6292, 0.0388], ["Ga", 0.0599, 0.2073, 0.0126], ["Ga", 0.2284, 0.0022, 0.0065], ["Ga", 0.0274, 0.7225, 0.992], ["Ga", 0.2983, 0.4786, 0.0034], ["Ga", 0.4695, 0.271, 0.0149], ["Ga", 0.7617, 0.0166, 0.9942], ["Ga", 0.5301, 0.7365, 0.0083], ["Ga", 0.7219, 0.5528, 0.9915], ["Si", 0.8776, 0.8525, 0.9355], ["O", 0.4131, 0.6472, 0.8326], ["O", 0.3559, 0.3968, 0.5423], ["O", 0.3592, 0.8665, 0.5477], ["N", 0.8957, 0.5593, 0.8902], ["O", 0.5111, 0.0206, 0.7967], ["O", 0.8238, 0.893, 0.9754], ["O", 0.2711, 0.0178, 0.6798], ["Ta", 0.8774, 0.1105, 0.9106], ["Si", 0.0847, 0.2769, 0.9122], ["Ta", 0.6176, 0.6463, 0.5131], ["O", 0.5196, 0.6115, 0.6495], ["N", 0.2794, 0.4914, 0.9481], ["O", 0.5908, 0.3764, 0.6577], ["N", 0.1258, 0.6362, 0.7063], ["O", 0.8442, 0.4673, 0.7472], ["O", 0.686, 0.0651, 0.6659], ["O", 0.122, 0.6151, 0.978], ["O", 0.7243, 0.466, 0.6063], ["O", 0.5027, 0.1495, 0.6329], ["O", 0.857, 0.1855, 0.8641], ["O", 0.4691, 0.7957, 0.9606], ["Si", 0.3597, 0.2555, 0.7832], ["Si", 0.9649, 0.2668, 0.7841], ["O", 0.0858, 0.0948, 0.4693], ["O", 0.4405, 0.757, 0.6056], ["N", 0.7508, 0.0995, 0.9422], ["O", 0.0181, 0.577, 0.4837], ["O", 0.1368, 0.2292, 0.6457], ["O", 0.39, 0.3672, 0.4584], ["O", 0.2308, 0.9671, 0.7515], ["Si", 0.4388, 0.1841, 0.8995], ["N", 0.9933, 0.2427, 0.5235], ["O", 0.4945, 0.1911, 0.8575], ["O", 0.1817, 0.4594, 0.507], ["Si", 0.8944, 0.3897, 0.7112], ["O", 0.9265, 0.1434, 0.7962], ["O", 0.4259, 0.5691, 0.757], ["O", 0.9915, 0.1961, 0.9322], ["Si", 0.6627, 0.4161, 0.6943], ["Si", 0.2276, 0.2561, 0.6113], ["N", 0.7839, 0.8595, 0.6948], ["Si", 0.0184, 0.5707, 0.6754], ["O", 0.5939, 0.3944, 0.7351], ["O", 0.765, 0.159, 0.4846], ["Si", 0.3048, 0.9745, 0.8825], ["O", 0.3659, 0.8728, 0.9015], ["Si", 0.4092, 0.1836, 0.6016], ["N", 0.1297, 0.598, 0.8973], ["Si", 0.0413, 0.14, 0.6344], ["Si", 0.0251, 0.5224, 0.8988], ["Ta", 0.5606, 0.5888, 0.8456], ["Ta", 0.5988, 0.1343, 0.8212], ["N", 0.8981, 0.3647, 0.8123], ["O", 0.5522, 0.5336, 0.4873], ["Ta", 0.6155, 0.7727, 0.9305], ["O", 0.2771, 0.8065, 0.7065], ["Si", 0.8062, 0.2983, 0.8431], ["Si", 0.0527, 0.8802, 0.626], ["N", 0.9439, 0.1148, 0.6692], ["N", 0.9137, 0.8731, 0.6389], ["N", 0.7788, 0.7773, 0.9091], ["O", 0.2793, 0.7123, 0.9414], ["O", 0.5381, 0.3907, 0.5832], ["N", 0.2198, 0.2494, 0.4976], ["O", 0.908, 0.6129, 0.5908], ["Si", 0.7663, 0.0943, 0.5234], ["N", 0.1528, 0.0893, 0.8086], ["Si", 0.7834, 0.4812, 0.9031], ["N", 0.9209, 0.6641, 0.6798], ["O", 0.2903, 0.9188, 0.9692], ["O", 0.8668, 0.0568, 0.7316], ["O", 0.4555, 0.1601, 0.5573], ["O", 0.9807, 0.4175, 0.5794], ["Si", 0.5003, 0.9269, 0.7636], ["O", 0.9259, 0.7679, 0.8393], ["O", 0.7763, 0.3522, 0.6919], ["O", 0.132, 0.7971, 0.6488], ["O", 0.7125, 0.7274, 0.4815], ["O", 0.6131, 0.9325, 0.9289], ["Ta", 0.6358, 0.0954, 0.6127], ["O", 0.9831, 0.1981, 0.5975], ["O", 0.4938, 0.2419, 0.7863], ["Si", 0.3068, 0.3553, 0.9447], ["O", 0.5525, 0.6998, 0.8897], ["O", 0.2088, 0.6758, 0.4948], ["N", 0.5217, 0.9697, 0.5867], ["O", 0.1695, 0.9839, 0.8815], ["O", 0.6792, 0.5466, 0.6926], ["Si", 0.6893, 0.8114, 0.726], ["O", 0.6246, 0.8985, 0.7517], ["Si", 0.2345, 0.3569, 0.53], ["Si", 0.0925, 0.6457, 0.7548], ["O", 0.6556, 0.066, 0.8694], ["Ta", 0.8239, 0.9981, 0.6684], ["Ta", 0.5062, 0.4356, 0.7768], ["O", 0.3574, 0.862, 0.4675], ["O", 0.751, 0.7262, 0.7553], ["O", 0.0136, 0.7496, 0.7672], ["Si", 0.6303, 0.65, 0.6697], ["Si", 0.3043, 0.9347, 0.7138], ["Ta", 0.8711, 0.8988, 0.5774], ["O", 0.6974, 0.5562, 0.8772], ["Si", 0.6342, 0.0586, 0.9166], ["N", 0.1656, 0.3129, 0.5719], ["O", 0.7258, 0.065, 0.7935], ["O", 0.7925, 0.7808, 0.5685], ["O", 0.4308, 0.9579, 0.7252], ["Si", 0.9079, 0.4904, 0.7867], ["O", 0.1317, 0.1023, 0.9891], ["N", 0.2853, 0.1262, 0.6076], ["Ta", 0.7565, 0.6024, 0.5818], ["O", 0.7843, 0.0022, 0.6108], ["Si", 0.345, 0.8237, 0.9449], ["O", 0.9807, 0.7781, 0.9449], ["N", 0.992, 0.4439, 0.6871], ["N", 0.4961, 0.9839, 0.5024], ["Si", 0.4291, 0.8606, 0.5083], ["N", 0.6599, 0.0911, 0.5519], ["Si", 0.4143, 0.8794, 0.5909], ["O", 0.856, 0.0033, 0.5338], ["Si", 0.1746, 0.9728, 0.8335], ["Si", 0.1887, 0.0894, 0.7602], ["Si", 0.7213, 0.6472, 0.7899], ["O", 0.7617, 0.4737, 0.9482], ["O", 0.3613, 0.3819, 0.7678], ["O", 0.5999, 0.7429, 0.7014], ["N", 0.6101, 0.5692, 0.7917], ["O", 0.2107, 0.6665, 0.7786], ["O", 0.9116, 0.9612, 0.9079], ["O", 0.0286, 0.5421, 0.7773], ["N", 0.6392, 0.6748, 0.9735], ["O", 0.8315, 0.5851, 0.8077], ["O", 0.022, 0.8602, 0.5791], ["O", 0.085, 0.111, 0.732], ["O", 0.534, 0.1392, 0.9293], ["O", 0.729, 0.7015, 0.6414], ["O", 0.3027, 0.6595, 0.6543], ["O", 0.3838, 0.5408, 0.5982], ["O", 0.3076, 0.9499, 0.835], ["O", 0.4393, 0.8127, 0.7775], ["Si", 0.0205, 0.543, 0.5897], ["Si", 0.2012, 0.6037, 0.939], ["Si", 0.5262, 0.0489, 0.5447], ["O", 0.7563, 0.5649, 0.5305], ["Si", 0.9847, 0.8313, 0.8023], ["N", 0.357, 0.3124, 0.6129], ["O", 0.6117, 0.6565, 0.569], ["Si", 0.2069, 0.7211, 0.6784], ["O", 0.1153, 0.2294, 0.87], ["O", 0.3127, 0.9129, 0.6186], ["Ta", 0.3625, 0.6817, 0.7837], ["N", 0.3612, 0.3392, 0.9896], ["O", 0.0922, 0.2868, 0.7955], ["O", 0.0981, 0.5939, 0.556], ["O", 0.2906, 0.2568, 0.8242], ["O", 0.9003, 0.9281, 0.791], ["O", 0.3882, 0.3, 0.9123], ["N", 0.1042, 0.0112, 0.6286], ["Si", 0.164, 0.218, 0.8268], ["Si", 0.9651, 0.1468, 0.7164], ["O", 0.2907, 0.1747, 0.7546], ["O", 0.0779, 0.5655, 0.6313], ["O", 0.5067, 0.4477, 0.8353], ["O", 0.0212, 0.3927, 0.9068], ["O", 0.7801, 0.3644, 0.8825], ["O", 0.6936, 0.7163, 0.8308], ["Si", 0.4083, 0.6441, 0.6264], ["Si", 0.094, 0.1959, 0.4983], ["Si", 0.8482, 0.0459, 0.7799], ["Si", 0.0244, 0.296, 0.5671], ["Si", 0.245, 0.0174, 0.6331], ["Si", 0.1269, 0.5805, 0.5099], ["O", 0.694, 0.2641, 0.8219], ["O", 0.6852, 0.2439, 0.6079], ["N", 0.9373, 0.2709, 0.7357], ["O", 0.3463, 0.0904, 0.8984], ["O", 0.8664, 0.3816, 0.463], ["Si", 0.4078, 0.4163, 0.585], ["O", 0.5031, 0.7528, 0.5075], ["Ta", 0.8204, 0.6894, 0.8659], ["O", 0.0984, 0.8767, 0.8183], ["Si", 0.8473, 0.7605, 0.6645], ["Si", 0.6368, 0.3679, 0.6132], ["O", 0.1895, 0.289, 0.9389]]}, "definitions": "The barrier for holes is the channel's valence edge less the insulator's, and that for electrons is the insulator's conduction edge less the channel's. By our own rule, the glass's valence edge passes over one filled level for every 20 anions, which in oxides usually puts it 0.2 to 0.7 eV under the highest, and with nitrogen can put it further. Its conduction edge passes over up to as many empty levels that are spread over fewer than ten atoms.", "run_times": ["r²SCAN and HSE06 on the channel's crystal in our DFT code (8 atoms): 64 s on 16 vCPUs (AMD EPYC).", "melt, quench and vibrations of the glass with PET-MAD, 6 runs (116 atoms): 1,273 to 3,053 s each on 4 vCPUs (AMD EPYC, Intel Xeon).", "r²SCAN relaxation of the glass in our DFT code, 6 runs (116 atoms): 181 to 275 s each on 16 vCPUs (AMD EPYC, Intel Xeon).", "levels of the glass in our DFT code, once with HSE06 and twice with dielectric-dependent PBE0, 6 runs (116 atoms): 162 to 408 s each on 16 vCPUs (AMD EPYC, Intel Xeon).", "melt and quench of the insulator on the channel with PET-MAD, 10 runs (273 atoms): 1,223 to 1,454 s each on 16 vCPUs (AMD EPYC).", "r²SCAN relaxation of the stack in our DFT code, 10 runs (273 atoms): 373 to 966 s each on 16 vCPUs (AMD EPYC, Intel Xeon)."]}